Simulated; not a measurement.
{"material": "amorphous Sc₄₀Hf₃₁Al₂₉ oxide", "family": "amorphous high-κ oxides", "design": {"base": "Hf", "second": "Al", "second_percent": 29, "third": "Sc", "third_percent": 40, "fourth": null, "fourth_percent": 0, "nitrogen": 0}, "nominal_atomic_percent": {"Al": 10.92, "Hf": 11.68, "O": 62.34, "Sc": 15.07}, "method": "One cell of this glass, which learned potentials quenched from the melt and DFT then relaxed. One cell's values scatter about the glass's. Springs kept the hot anions from pairing. So fast a quench leaves more disorder than a real glass has, and the composition may really crystallise or unmix. VASP then calculated the cells in r²SCAN+rVV10 at one k-point, without spin. A cell counts as relaxed if no force is over 0.15 eV/Å. A learned potential proposes how the ions follow a strain or a field, and directions in which it slides are pinned. That can leave one cell's modulus a fifth too high. The moduli are Voigt's averages, an upper bound. Neighbours are counted within 1.32 times the cation's usual distance to its three nearest anions, and their means are over the cations. The mean bond length averages each kind of bond's median. The formation energy is from the elements' crystals and molecules, whose runs had their own cutoff and k-meshes, with no correction. The electrons' responses are plain r²SCAN's. The spectrum is of independent electrons on a finer mesh, with the empty bands raised by HSE06's shift. Tauc's line is fitted where α is 30,000 to 200,000 per cm, and no gap is given where it ends well below the cells' lowest transitions. The index is at 633 nm, from ε∞ in a finite field, with that spectrum's dispersion.", "check_against_measurements": {"summary": "Against measurements on dense films and bulk glasses of oxides and oxynitrides, this method's mean error, and its root-mean-square error in a change, were: density 1% low and 5% (45 cases); Young's modulus 18% low and 21% (29 cases); index 1% high and 3% (34 cases); dielectric constant κ 3% low and 37% (76 cases); Tauc gap 13% low and 23% (31 cases, and 1 with no value). Over amorphous materials of all sorts, they were 1% high and 2% for 50 bond lengths, and 1% high and 13% for 53 coordination numbers. No formation energy or thermal conductivity was compared.", "properties": {"density": {"bar": "met", "least_change_taken_as_resolved": "12%"}, "Young's modulus": {"bar": "missed, with an error in a change of 21% (23% among films), against a bar of 11% and 64% for predicting no change", "least_change_taken_as_resolved": "26%"}, "refractive index": {"bar": "missed, with an error in a change of 4.1% among films, against a bar of 3.5% and 19% for predicting no change", "least_change_taken_as_resolved": "7%"}, "dielectric constant κ": {"bar": "missed, with an error in a change of 37% (45% among films), against a bar of 15% and 90% for predicting no change", "least_change_taken_as_resolved": "57%"}, "Tauc gap": {"bar": "missed, with an error in a change of 23%, against a bar of 9% and 39% for predicting no change", "least_change_taken_as_resolved": "26%"}, "mean bond length": {"bar": "missed, with an error in a change of 2.7% among films, against a bar of 2% and 22% for predicting no change", "least_change_taken_as_resolved": "4%"}, "mean coordination number": {"bar": "missed, with an error in a change of 13% (15% among films), against a bar of 10% and 69% for predicting no change", "least_change_taken_as_resolved": "17%"}}}, "atoms_in_the_cell": {"Al": 11, "Hf": 12, "O": 63, "Sc": 15}, "density_g_per_cm3": 5.863, "youngs_modulus_gpa": 137.814, "mean_coordination": 5.737, "mean_bond_length_angstrom": 2.038, "formation_energy_ev_per_atom": -3.618, "static_dielectric_constant": 19.079, "refractive_index": 2.002, "tauc_gap_ev": 5.684, "bulk_modulus_gpa": 141.987, "shear_modulus_gpa": 51.491, "electronic_dielectric_constant": 3.898, "hse06_gap_between_levels_at_gamma_ev": 5.578, "failures": [], "structure_from_the_learned_potential": {"cubic_cell_side_angstrom": 10.53, "positions_angstrom": {"Al": [[5.705, 2.666, 9.74], [9.369, 7.575, 3.704], [2.102, 5.838, 8.368], [4.583, 6.013, 3.667], [2.428, 4.415, 2.603], [10.516, 7.899, 9.171], [4.967, 7.764, 5.754], [3.075, 8.447, 10.104], [9.856, 6.476, 1.148], [8.998, 3.884, 6.624], [1.03, 0.239, 9.964]], "Hf": [[2.712, 2.824, 7.71], [8.061, 9.266, 7.153], [6.118, 1.652, 6.75], [6.253, 0.994, 1.722], [5.956, 7.969, 1.95], [5.898, 9.582, 9.537], [1.535, 1.418, 4.652], [1.735, 7.506, 2.539], [8.15, 1.984, 4.257], [7.588, 6.265, 9.405], [7.488, 4.436, 1.889], [3.079, 0.04, 2.358]], "O": [[2.523, 8.847, 1.197], [1.598, 1.237, 8.536], [10.013, 3.032, 7.833], [6.386, 3.034, 8.196], [4.034, 6.728, 2.143], [6.195, 5.239, 3.263], [2.197, 0.894, 0.626], [3.43, 1.125, 4.168], [8.282, 4.169, 4.901], [4.384, 1.704, 1.952], [3.722, 4.386, 3.832], [6.502, 3.475, 0.515], [3.894, 9.768, 9.229], [3.279, 4.405, 1.088], [1.343, 9.064, 9.344], [6.721, 6.328, 0.91], [1.324, 3.076, 2.927], [7.009, 9.482, 0.729], [4.887, 8.069, 0.157], [9.269, 7.72, 10.449], [3.362, 4.829, 7.297], [1.357, 10.49, 6.08], [7.884, 8.368, 2.913], [6.646, 2.7, 2.945], [1.784, 4.132, 9.035], [10.308, 8.149, 2.231], [0.015, 4.781, 5.798], [10.134, 2.106, 4.784], [0.36, 6.191, 8.823], [5.68, 7.565, 4.007], [6.271, 1.04, 4.755], [8.42, 5.286, 7.702], [9.076, 3.161, 2.536], [5.403, 3.357, 5.785], [9.206, 0.033, 8.205], [5.321, 9.893, 2.597], [1.689, 6.721, 6.785], [3.066, 6.765, 9.501], [8.546, 10.313, 5.442], [5.949, 1.003, 10.276], [1.11, 0.449, 2.95], [10.108, 0.244, 0.442], [9.67, 8.143, 7.665], [8.109, 2.222, 6.38], [2.079, 3.037, 5.833], [1.047, 6.242, 1.077], [9.148, 5.901, 2.797], [3.731, 8.805, 6.55], [7.085, 8.089, 8.704], [0.409, 7.647, 4.61], [4.016, 2.925, 9.364], [4.054, 1.358, 7.149], [2.694, 8.958, 3.677], [3.551, 6.724, 4.977], [5.818, 6.249, 6.287], [6.551, 0.035, 7.901], [8.565, 7.235, 5.288], [5.762, 5.536, 9.173], [1.481, 5.576, 3.541], [8.907, 5.146, 0.21], [8.17, 0.553, 2.657], [0.425, 2.944, 0.302], [6.352, 8.875, 6.018]], "Sc": [[2.486, 2.859, 0.156], [7.184, 5.891, 4.909], [10.243, 4.305, 3.823], [8.943, 9.453, 1.351], [10.317, 4.187, 9.435], [4.463, 5.896, 0.212], [9.959, 1.176, 6.962], [6.928, 9.624, 4.328], [5.377, 4.674, 7.362], [10.513, 1.777, 1.815], [2.07, 8.411, 5.457], [10.166, 6.625, 6.508], [2.285, 5.158, 5.49], [2.959, 10.31, 7.562], [4.81, 2.61, 3.968]]}}, "structure_relaxed_by_dft": {"cubic_cell_side_angstrom": 10.529, "positions_angstrom": {"Al": [[5.722, 2.673, 9.742], [9.351, 7.575, 3.704], [2.09, 5.831, 8.362], [4.583, 6.019, 3.668], [2.45, 4.374, 2.628], [10.51, 7.879, 9.186], [4.936, 7.772, 5.741], [3.081, 8.437, 10.082], [9.846, 6.482, 1.152], [8.998, 3.891, 6.627], [1.048, 0.229, 9.968]], "Hf": [[2.711, 2.829, 7.702], [8.059, 9.255, 7.141], [6.138, 1.651, 6.769], [6.265, 1.062, 1.691], [5.952, 7.977, 1.939], [5.896, 9.572, 9.528], [1.535, 1.425, 4.631], [1.758, 7.486, 2.503], [8.148, 1.986, 4.261], [7.599, 6.267, 9.415], [7.492, 4.444, 1.921], [3.098, 0.029, 2.349]], "O": [[2.557, 8.839, 1.185], [1.616, 1.241, 8.547], [10.033, 3.046, 7.824], [6.415, 3.029, 8.207], [4.031, 6.723, 2.136], [6.201, 5.265, 3.289], [2.251, 0.871, 0.606], [3.432, 1.104, 4.168], [8.287, 4.166, 4.897], [4.394, 1.736, 1.969], [3.736, 4.386, 3.848], [6.569, 3.353, 0.562], [3.897, 9.741, 9.192], [3.274, 4.397, 1.104], [1.341, 9.047, 9.359], [6.726, 6.307, 0.923], [1.332, 3.053, 2.95], [7.011, 9.483, 0.717], [4.893, 8.049, 0.144], [9.243, 7.71, 10.449], [3.344, 4.833, 7.293], [1.353, 10.5, 6.078], [7.876, 8.382, 2.909], [6.641, 2.733, 2.989], [1.793, 4.128, 9.045], [10.306, 8.141, 2.238], [0.009, 4.78, 5.8], [10.133, 2.114, 4.775], [0.341, 6.172, 8.808], [5.658, 7.596, 4.0], [6.259, 1.05, 4.768], [8.371, 5.294, 7.673], [9.077, 3.177, 2.544], [5.414, 3.369, 5.811], [9.208, 0.036, 8.181], [5.324, 9.916, 2.567], [1.687, 6.724, 6.785], [3.067, 6.757, 9.487], [8.524, 10.313, 5.424], [5.884, 0.994, 10.256], [1.115, 0.45, 2.931], [10.13, 0.233, 0.448], [9.663, 8.132, 7.681], [8.118, 2.228, 6.38], [2.089, 3.039, 5.818], [1.038, 6.276, 1.024], [9.137, 5.904, 2.795], [3.709, 8.816, 6.518], [7.083, 8.08, 8.701], [0.38, 7.611, 4.635], [4.046, 2.989, 9.351], [4.071, 1.377, 7.165], [2.66, 8.956, 3.665], [3.531, 6.732, 4.953], [5.77, 6.253, 6.294], [6.574, 0.032, 7.903], [8.536, 7.248, 5.293], [5.778, 5.503, 9.207], [1.482, 5.563, 3.507], [8.911, 5.14, 0.216], [8.179, 0.59, 2.621], [0.45, 2.921, 0.316], [6.327, 8.879, 6.024]], "Sc": [[2.514, 2.845, 0.15], [7.173, 5.872, 4.96], [10.25, 4.307, 3.828], [8.933, 9.452, 1.354], [10.332, 4.169, 9.457], [4.447, 5.89, 0.207], [9.968, 1.183, 6.951], [6.881, 9.627, 4.327], [5.365, 4.674, 7.392], [10.481, 1.767, 1.823], [2.027, 8.443, 5.448], [10.163, 6.635, 6.5], [2.287, 5.171, 5.489], [2.966, 10.323, 7.545], [4.811, 2.593, 4.002]]}}, "run_times": ["melt and quench on the learned potential PET-MAD-S 1.6 (with VASP's single points, to correct its pressure), 6 runs (98 to 101 atoms): 7,280 to 10,191 s each on 4 vCPUs (AMD EPYC).", "r²SCAN+rVV10 relaxation in VASP, 6 runs (98 to 101 atoms): 362 to 2,860 s each on 16 vCPUs (AMD EPYC, Intel Xeon).", "r²SCAN response to a field in VASP, 4 runs (98 to 101 atoms): 770 to 2,169 s each on 16 vCPUs (AMD EPYC, Intel Xeon).", "r²SCAN+rVV10 force constants in VASP, 4 runs (98 to 101 atoms): 756 to 1,301 s each on 16 vCPUs (AMD EPYC).", "r²SCAN+rVV10 elastic constants in VASP, 6 runs (98 to 101 atoms): 818 to 2,584 s each on 16 vCPUs (AMD EPYC, Intel Xeon).", "HSE06 levels in VASP, 4 runs (98 to 101 atoms): 169 to 331 s each on 16 vCPUs (AMD EPYC, Intel Xeon).", "r²SCAN optical spectrum in VASP, 4 runs (98 to 101 atoms): 547 to 1,132 s each on 16 vCPUs (AMD EPYC)."]}